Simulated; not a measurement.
{"formula": "MgInGa3", "space_group": "P2_1/c", "property": "orbital make-up of the electronic states", "method": {"name": "r²SCAN, with Löwdin's projections of the states", "program": "our DFT code", "known_error": "In our tests on 61 crystals, our DFT code and VASP agreed within 0.05 eV on a centre and 1 point on a share nine times in ten, but another choice of orbitals often changes a share by 10 to 60% of itself, and typically moves a centre by 0.1 eV, or by 0.3 for an early metal's d and 0.7 for a metal's p."}, "notes": ["Our DFT code projects the states on free atoms' orbitals, made orthogonal by Löwdin's method, and our own script averages over energy, so counts and shares are approximate.", "A shell's centre is the mean energy of the middle 80% of its filled states, over all its element's atoms, and its marks are the means around their 10% and 90% points. Its count includes its share of the bonds, so a formally empty shell has one too.", "Energies are from the Fermi level, and states are counted down to −17 eV. A shell may have gaps between its marks, so its centre is a mean and needn't be a level. Weight in a distant band can pull a mark far out, and the centre too.", "Densities of states are of both spins, and are converged to about 5%, except beside narrow peaks and in dips. Those at the Fermi level are averaged over about 0.1 eV, so beside a steep edge they take in its tail.", "The rest of the states lies in shells that aren't named, such as most elements' outer s, or in no orbital, as between the atoms. Most metals' empty p shells aren't projected on, so their neighbours' counts and shares take in part of that weight.", "These states are calculated without spin–orbit coupling, which would split In 5p."], "caution": "The crystal's structure or ground state is in some doubt; see the notes after the results.", "values": {"filled_shells": {"In 5s": {"electrons_per_atom": 1.2, "centre_eV": -4.69, "lower_mark_eV": -8.6, "upper_mark_eV": -1.1}, "In 5p": {"electrons_per_atom": 1.7, "centre_eV": -3.58, "lower_mark_eV": -8.4, "upper_mark_eV": -0.6}, "Ga 4s": {"electrons_per_atom": 1.2, "centre_eV": -6.17, "lower_mark_eV": -9.8, "upper_mark_eV": -1.8}, "Ga 4p": {"electrons_per_atom": 2.3, "centre_eV": -3.49, "lower_mark_eV": -8.1, "upper_mark_eV": -0.7}}, "states_at_the_fermi_level_per_eV_per_atom": 0.31, "mean_states_per_eV_per_atom_in_ranges_from_the_fermi_level": {"−1.5 to 0 eV": 0.37, "−0.3 to 0 eV": 0.31, "0 to 0.3 eV": 0.31, "0 to 1.5 eV": 0.34}, "shares_at_the_fermi_level_percent": {"Ga 4p": 54, "In 5p": 19, "Ga 4s": 14, "In 5s": 7, "the rest": 6}, "states_at_the_fermi_level_per_eV_per_atom_of_its_element": {"In 5s": 0.1, "In 5p": 0.3, "Ga 4s": 0.071, "Ga 4p": 0.28}}, "structure": {"cell": {"a": 9.514, "b": 5.438, "c": 8.12, "beta": 99.16}, "sites": [["Mg", "4e", 0.1427, 0.2481, 0.0271], ["In", "4e", 0.4221, 0.0239, 0.8223], ["Ga", "4e", 0.0519, 0.5945, 0.2585], ["Ga", "4e", 0.2055, 0.7483, 0.0379], ["Ga", "4e", 0.3114, 0.5131, 0.8091]], "relaxed_in": "r²SCAN", "starting_structure": "a calculated one from the Alexandria database"}, "ground_state": {"method": "r²SCAN", "program": "our DFT code", "energy_above_hull_meV_per_atom": 73, "magnetic_order": "none"}, "notes_on_the_results": {"notes": ["Within 1.5 eV of the Fermi level the density of states, per eV and atom and averaged over about 0.1 eV, is highest (0.43) at −1.15 eV. Within 1.5 eV of the Fermi level it is lowest (0.29) at +0.10 eV.", "The remaining notes are on the crystal's structure and ground state.", "The crystal's relaxation moved far from the starting structure."]}, "run_times": {"this_property": ["Our DFT code, r²SCAN single point with density of states (20 atoms, 140 k-points, 672-point k-mesh for the density of states): 2.1 min on 16 vCPUs (Intel Xeon)."]}}